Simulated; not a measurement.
{"formula": "Sr2Ga3Al4Si", "space_group": "P-4m2", "property": "orbital make-up of the electronic states", "method": {"name": "r²SCAN, with Löwdin's projections of the states", "program": "our DFT code", "known_error": "In our tests on 61 crystals, our DFT code and VASP agreed within 0.05 eV on a centre and 1 point on a share nine times in ten, but another choice of orbitals often changes a share by 10 to 60% of itself, and typically moves a centre by 0.1 eV, or by 0.3 for an early metal's d and 0.7 for a metal's p."}, "notes": ["Our DFT code projects the states on free atoms' orbitals, made orthogonal by Löwdin's method, and our own script averages over energy, so counts and shares are approximate.", "A shell's centre is the mean energy of the middle 80% of its filled states, over all its element's atoms, and its marks are the means around their 10% and 90% points. Its count includes its share of the bonds, so a formally empty shell has one too.", "Energies are from the Fermi level, and states are counted down to −17 eV. A shell may have gaps between its marks, so its centre is a mean and needn't be a level. Weight in a distant band can pull a mark far out, and the centre too.", "Densities of states are of both spins, and are converged to about 5%, except beside narrow peaks and in dips. Those at the Fermi level are averaged over about 0.1 eV, so beside a steep edge they take in its tail.", "The rest of the states lies in shells that aren't named, such as most elements' outer s, or in no orbital, as between the atoms. Most metals' empty p shells aren't projected on, so their neighbours' counts and shares take in part of that weight.", "The empty d shell of Sr is projected on for the shares, and not for the counts.", "The d shell of Sr is wide enough to take in part of the neighbours' states, so its weight at the Fermi level can be too high."], "values": {"filled_shells": {"Ga 4s": {"electrons_per_atom": 1.1, "centre_eV": -6.86, "lower_mark_eV": -9.5, "upper_mark_eV": -2.6}, "Ga 4p": {"electrons_per_atom": 2.6, "centre_eV": -3.09, "lower_mark_eV": -7.0, "upper_mark_eV": -0.8}, "Al 3p": {"electrons_per_atom": 2.2, "centre_eV": -3.83, "lower_mark_eV": -8.5, "upper_mark_eV": -1.1}, "Si 3p": {"electrons_per_atom": 2.9, "centre_eV": -3.54, "lower_mark_eV": -7.2, "upper_mark_eV": -1.1}}, "states_at_the_fermi_level_per_eV_per_atom": 0.2, "mean_states_per_eV_per_atom_in_ranges_from_the_fermi_level": {"−1.5 to 0 eV": 0.29, "−0.3 to 0 eV": 0.24, "0 to 0.3 eV": 0.19, "0 to 1.5 eV": 0.39}, "shares_at_the_fermi_level_percent": {"Ga 4p": 31, "Al 3p": 23, "Sr 4d": 14, "Si 3p": 10, "Ga 4s": 5, "the rest": 17}, "states_at_the_fermi_level_per_eV_per_atom_of_its_element": {"Sr 4d": 0.14, "Ga 4s": 0.035, "Ga 4p": 0.21, "Al 3p": 0.12, "Si 3p": 0.21}}, "structure": {"cell": {"a": 4.453, "c": 10.645}, "sites": [["Sr", "2g", 0, 0.5, 0.244], ["Ga", "1a", 0, 0, 0], ["Ga", "2g", 0, 0.5, 0.6353], ["Al", "1c", 0.5, 0.5, 0.5], ["Al", "1d", 0, 0, 0.5], ["Al", "2g", 0, 0.5, 0.8752], ["Si", "1b", 0.5, 0.5, 0]], "relaxed_in": "r²SCAN", "starting_structure": "a calculated one from the Alexandria database"}, "ground_state": {"method": "r²SCAN", "program": "our DFT code", "energy_above_hull_meV_per_atom": 57, "magnetic_order": "none"}, "notes_on_the_results": {"notes": ["Within 1.5 eV of the Fermi level the density of states, per eV and atom and averaged over about 0.1 eV, is highest (0.59) at +1.00 eV. Within 1.5 eV of the Fermi level it is lowest (0.18) at +0.10 eV."]}, "run_times": {"this_property": ["Our DFT code, r²SCAN single point with density of states, 2 runs (10 atoms, 256 k-points, 1,575-point k-mesh for the density of states): 21 to 24 s each on 16 vCPUs (AMD EPYC).", "Of these, the runs added for the analysis of the shells (methods run: r²SCAN) used 6.4 vCPU-minutes.", "Of these, the runs added for the analysis of the Fermi level (methods run: r²SCAN) used 5.6 vCPU-minutes.", "A calculation may also rest on runs that weren't added for it."]}}